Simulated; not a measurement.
{"formula": "CaMgSiO4", "space_group": "Pnma", "property": "the elastic constants, and the bulk, shear and Young's moduli", "method": {"name": "small strains, starting from the crystal as relaxed in optB88-vdW", "program": "VASP 6.6.1", "run_in": "optB88-vdW", "as_run": ["VASP strained the relaxed crystal, in optB88-vdW."], "in_general": "The cell is strained slightly along each independent direction, its atoms are relaxed, and the elastic constants are read from the stresses, in the ground state's own method and magnetic order. The moduli are Hill's means for a dense polycrystal at 0 K. They say how a perfect crystal gives at first, and nothing of when it yields or breaks. Our DFT code, VASP or ABINIT gives the forces and stresses, and our own scripts fit the constants to them. Outside our DFT code they also relax the atoms, and they correct VASP's stress for its cutoff."}, "notes": ["VASP strained the relaxed crystal, in optB88-vdW."], "values": {"bulk_modulus_in_GPa": 107, "shear_modulus_in_GPa": 57, "Young's_modulus_in_GPa": 145}, "structure": {"cell": {"a": 11.099, "b": 6.386, "c": 4.847}, "sites": [["Ca", "4c", 0.2234, 0.25, 0.4779], ["Mg", "4a", 0, 0, 0], ["Si", "4c", 0.4186, 0.25, 0.9118], ["O", "4c", 0.0522, 0.25, 0.7478], ["O", "4c", 0.4225, 0.25, 0.2481], ["O", "8d", 0.1479, 0.5439, 0.2716]], "relaxed_in": "optB88-vdW", "starting_structure": "a measured one from the Crystallography Open Database"}, "notes_on_the_results": {"notes": ["Elastic constants in GPa (atoms relaxed under strains of about 1%, x along a and y in the plane of a and b): C₁₁ = 150, C₁₂ = 77.1, C₁₃ = 59.8, C₂₂ = 182, C₂₃ = 70.9, C₃₃ = 223, C₄₄ = 61.0, C₅₅ = 61.4, C₆₆ = 50.0.", "A polycrystal, by Hill's mean: bulk modulus 107 GPa, shear modulus 56.8 GPa, Young's modulus 145 GPa, Poisson's ratio 0.27."]}, "run_times": {"this_calculation": ["The learned potential PET-OMat, finite-difference Hessian to precondition DFT's relaxation, 7 runs (28 atoms): 10 to 12 s each on 4 vCPUs (Intel Xeon), summing to 77 s.", "VASP, optB88-vdW relaxation in a fixed cell for the elastic constants, 7 runs (28 atoms, 60 k-points): from 2.5 min (2 steps) to 11 min (3 steps) on 32 vCPUs (AMD EPYC), summing to 54 min.", "Together these used 29 vCPU-hours."]}}